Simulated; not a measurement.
{"formula": "Ce8CoS17", "space_group": "C2/m", "property": "relaxed structure and formation energy", "method": {"name": "r²SCAN", "program": "dft", "known_error": "On compounds other than oxides and halides in our tests, it missed measured formation enthalpies by 0.06 eV per atom and volumes by 1.6% on average. Its competing phases and elements may have used any of our builds. Put on one zero, their energies agreed within 0.13 meV per atom in nine of ten, but about one magnetic run in fifty ended in another state."}, "notes": ["A learned potential took the relaxation's first steps, and DFT finished it. No distortion of lower symmetry was looked for, except any that an order of spins or orbitals brings, so the crystal may be unstable against one.", "The hull is built from a list of measured and predicted phases of these elements, in the same method. Most of those were relaxed by a learned potential and then loosely by DFT, which in a few left the potential's cell as it was.", "In our tests the cohesive energies of 22 transition metals missed by 0.4 eV per atom on average, and a compound carries its elements' errors in proportion.", "A label such as Ce1 counts that element's sites, in the structure's order.", "Our list of phases has no other structure of this formula, so none was compared.", "r²SCAN leaves the 4f electron of trivalent Ce at the Fermi level, which can make an insulator a metal. A partly filled 4f shell has several states in r²SCAN, and a calculation can end in one that is up to 0.1 eV per atom above the lowest.", "Its gap is called direct or indirect in the zone of the magnetic cell, which is twice as large as the crystal's primitive cell and folds its bands.", "Beside the open 4f shell of trivalent Ce, Eu or Yb, the gap in r²SCAN usually opens at the 4f levels, and was 4 to 8 times too narrow in our tests on five oxides.", "r²SCAN can choose the wrong magnetic order, or give one to a crystal that really has none.", "The moment on Ce is the spin alone, without the orbital moment, which opposes the spin and is usually larger."], "caution": "Some of these results are doubtful; see the notes after them.", "values": {"formation_energy_eV_per_atom": -1.911, "energy_above_hull_meV_per_atom": 45, "cohesive_energy_eV_per_atom": 5.25, "band_gap_eV": 0.08, "gap_is_direct": true, "least_direct_gap_eV": 0.08, "density_g_per_cm3": 4.93, "volume_Å3_per_atom": 22.34, "magnetic_order": "antiferromagnetic", "kind_of_order_is_decided_in_this_method": false, "net_moment_μB_per_formula_unit": 0.0, "dimensions_of_bonding": 3, "is_polar": false, "nearest_neighbours_Å": {"Co–S": 2.25, "Ce–S": 2.75}, "neighbours": {"Ce1": "8 S at 2.75 to 2.88 Å", "Ce2": "8 S at 2.81 to 3.06 Å", "Ce3": "8 S at 2.76 to 2.99 Å", "Co": "6 S (2 at 2.25 and 4 at 2.35 Å) [CoS₆ octahedron, angles 83 to 97°]", "S1": "6 Ce (2 at 2.87 and 4 at 2.99 Å)", "S2 and S7": "1 Co at 2.25 to 2.35 Å and 3 Ce at 2.76 to 2.99 Å", "S3, S4 and S6": "4 Ce at 2.75 to 2.86 Å", "S5": "4 Ce (2 at 2.82, 1 at 2.87 and 1 at 3.06 Å)"}, "shortest_distances_of_other_pairs_Å": {"Ce–Co": 3.91}, "lowest_mixture_of_other_formulas": [{"formula": "Ce3S5", "space_group": "Pnma", "share_of_atoms": 0.692, "formation_energy_eV_per_atom": -2.314, "structure_is_by_analogy": true}, {"formula": "CeS3", "space_group": "P2_1/m", "share_of_atoms": 0.192, "formation_energy_eV_per_atom": -1.567, "structure_is_by_analogy": true}, {"formula": "CoS2", "space_group": "Pa-3", "share_of_atoms": 0.115, "formation_energy_eV_per_atom": -0.46, "structure_is_from": "the Materials Project"}], "energy_above_that_mixture_meV_per_atom": 45}, "structure": {"cell": {"a": 13.33, "b": 8.47, "c": 10.475, "beta": 100.82}, "sites": [["Ce", "4i", 0.205, 0, 0.4527], ["Ce", "4i", 0.3187, 0, 0.9751], ["Ce", "8j", 0.0593, 0.2447, 0.7061], ["Co", "2a", 0, 0, 0], ["S", "2c", 0, 0, 0.5], ["S", "4i", 0.0527, 0, 0.2175], ["S", "4i", 0.2089, 0, 0.7179], ["S", "4i", 0.3011, 0, 0.2426], ["S", "4i", 0.48, 0, 0.8284], ["S", "8j", 0.1267, 0.3037, 0.4668], ["S", "8j", 0.127, 0.1826, 0.9743]], "relaxed_in": "r²SCAN", "before_relaxation": {"source": "a guess, made by putting other elements into another crystal's structure, and relaxing or resizing it with learned potentials", "space_group": "C2/m", "cell": {"a": 13.342, "b": 8.459, "c": 10.45, "beta": 101.34}, "sites": [["Ce", "4i", 0.2047, 0, 0.4522], ["Ce", "4i", 0.3203, 0, 0.976], ["Ce", "8j", 0.059, 0.2442, 0.7053], ["Co", "2a", 0, 0, 0], ["S", "2c", 0, 0, 0.5], ["S", "4i", 0.0521, 0, 0.2168], ["S", "4i", 0.2089, 0, 0.7205], ["S", "4i", 0.302, 0, 0.2404], ["S", "4i", 0.4797, 0, 0.8312], ["S", "8j", 0.1271, 0.3036, 0.4678], ["S", "8j", 0.1277, 0.1834, 0.9763]]}}, "notes_on_the_results": {"notes": ["Through its 8 S, Ce1 shares faces with 4 Ce, edges with 4 Ce, and corners with 5 Ce and 1 Co. Through its 8 S, Ce2 shares faces with 2 Ce, edges with 5 Ce and 1 Co, and corners with 4 Ce and 2 Co. Through its 8 S, Ce3 shares faces with 5 Ce, edges with 3 Ce and 1 Co, and corners with 3 Ce. Through its 6 S, Co shares edges with 6 Ce, and corners with 6 Ce.", "The formation energy is relative to fcc Ce, ferromagnetic fcc Co (lower in r²SCAN than its usual form) and orthorhombic S₈.", "The relaxed crystal is itself among the listed phases, one built by analogy with a form of CoU₈S₁₇.", "The magnetic order is undecided, since the lowest states are too close to rank with confidence."]}, "run_times": {"relaxation_and_ground_state": ["The learned potential PET-OMat, first guess at the structure, which DFT may not use (26 atoms): 15 s on 4 vCPUs (AMD EPYC).", "r²SCAN single point, 29 runs: from 16 s (26 atoms, 84 k-points, light settings) to 8.1 min (52 atoms, 64 k-points, spin-polarised, light settings) on 16 vCPUs, summing to 65 min.", "r²SCAN relaxation (26 atoms, 72 k-points, spin-polarised, 6 steps): 94 s on 16 vCPUs (Intel Xeon).", "r²SCAN single point with band energies, 3 runs (52 atoms, 96 k-points, spin-polarised): from 6.1 min (bands at 38 k-points) to 11 min (bands at 78 k-points) on 16 vCPUs (Intel Xeon), summing to 29 min.", "Together these used 25 vCPU-hours."]}}